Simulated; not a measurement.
{"formula": "LaFeO4", "space_group": "I4_1/amd", "property": "Bader charges", "method": {"name": "r²SCAN+U (U = 2.5 eV on Fe), with Bader's analysis of the density", "program": "our DFT code", "known_error": "In our tests on over 100 crystals, our DFT code's and VASP's mean charges of an element differed by 0.01 e in the median, and by about 0.3 e at most, in perchlorates, where our DFT code's match a calculation with all the electrons."}, "notes": ["A Bader charge is not an oxidation state: in a salt it's usually smaller, and in an alloy it also counts how the atoms share the space.", "Our own script averages the atoms' charges, and gives any maximum of the density on a bond between two like atoms of a non-metal or metalloid to those atoms.", "The remaining notes are on the crystal's structure and ground state.", "In our tests on oxides, the gap in r²SCAN with a U missed measured ones by 0.5 eV on average, and was about as often too wide as too narrow.", "r²SCAN+U can choose the wrong magnetic order, or give one to a crystal that really has none."], "caution": "The crystal's structure or ground state is in some doubt; see the notes after the results.", "structure": {"origin_choice": 2, "cell": {"a": 7.383, "c": 6.618}, "sites": [["La", "4a", 0, 0.75, 0.125], ["Fe", "4b", 0, 0.25, 0.375], ["O", "16h", 0, 0.0792, 0.1995]], "relaxed_in": "r²SCAN+U (U = 2.5 eV on Fe)", "starting_structure": "a calculated one from the Alexandria database"}, "values": {"mean_charges_e": {"La": 2.26, "Fe": 1.89, "O": -1.04}, "mean_basin_volumes_Å3": {"La": 17.7, "Fe": 8.5, "O": 16.0}}, "ground_state": {"method": "r²SCAN+U", "program": "our DFT code", "energy_above_hull_meV_per_atom": 204, "magnetic_order": "ferromagnetic", "kind_of_order_is_decided_in_this_method": false}, "notes_on_the_results": {"notes": ["The remaining notes are on the crystal's structure and ground state.", "The magnetic order is undecided, since the lowest states are too close to rank with confidence.", "The gap depends on the order: in r²SCAN+U and on the same k-points, another state, with opposed spins and no net moment, has a gap that is 0.37 eV wider."]}, "run_times": {"this_property": ["Our DFT code, r²SCAN+U single point with Bader charges (12 atoms, 6×6×6 k-mesh, spin-polarised): 39 s on 4 vCPUs (AMD EPYC)."]}}